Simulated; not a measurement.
{"formula": "SrCaZn10", "space_group": "Pmmm", "property": "optical response and colour of a metal", "method": {"name": "r²SCAN", "program": "dft", "known_error": "In our tests on 21 metals, its reflectance near 633 nm missed the measured one by 4 percentage points in the median, but by 19 to 28 in copper, TiN and AuAl₂, and in an earlier test by 38 in VN."}, "notes": ["The spectrum is that of independent particles, without local fields or spin–orbit coupling. The free electrons' damping isn't calculated, but taken as 0.1 eV. The transitions between bands are smeared by 0.1 eV, and their lifetimes, which would smooth peaks and dips, are left out.", "A reflectance is a flat surface's at normal incidence, and the colour is that of its mirror reflection in daylight. They and ε are means over polarisations. The film is free-standing and has that mean ε, and the sunlight is AM1.5G. The sphere is far smaller than the wavelength, and a value for a range is a mean over photon energy.", "The lowest plasmon is taken as the first energy at which ε₁ rises through zero with an ε₂ under 2, or under 5 if that zero is sharp. The strongest peak of energy loss can lie far higher. Over 8 eV ε₁ often grazes zero, so the plasmon can be many eV wide, and another zero could have counted. Its energy hasn't been tested against measurement."], "values": {"unscreened_plasma_energy_of_free_electrons_eV": 5.82, "least_unscreened_plasma_energy_over_polarisations_eV": 5.25, "polarisation_of_plasmon_and_onset": "along a", "lowest_plasmon_eV": 11.55, "interband_onset_eV": null, "reflectance_percent": {"450 nm": 65, "550 nm": 64, "633 nm": 61, "650 nm": 61}, "permittivity_at_633_nm": {"ε1": -5.2, "ε2": 26}, "interband_ε2": {"0.5 eV": 109, "0.75 eV": 26, "1 eV": 14, "1.25 eV": 15, "1.5 eV": 18, "2 eV": 25, "3 eV": 13, "5 eV": 4.7}, "plasmonic_quality_−ε1/ε2_at_633_nm": 0.2, "colour_CIELAB": {"L*": 84, "a*": -2, "b*": -2, "C*": 3}, "sunlight_absorbed_by_an_opaque_piece_percent": 32, "daylight_through_a_10_nm_film_percent": 17, "width_of_hyperbolic_range_eV": 0.0, "absorption_of_a_small_sphere_in_water_um2_per_um3": {"400 to 700 nm": 12, "700 to 1350 nm": 5.7}, "mean_interband_ε2_from_800_to_2500_nm": 27}, "structure": {"cell": {"a": 4.186, "b": 5.393, "c": 9.367}, "sites": [["Sr", "1a", 0, 0, 0], ["Ca", "1g", 0, 0.5, 0.5], ["Zn", "1d", 0.5, 0, 0.5], ["Zn", "1f", 0.5, 0.5, 0], ["Zn", "2q", 0, 0, 0.3393], ["Zn", "2r", 0, 0.5, 0.1737], ["Zn", "4v", 0.5, 0.2522, 0.2543]], "relaxed_in": "r²SCAN", "starting_structure": "a calculated one from the Alexandria database"}, "ground_state": {"method": "r²SCAN", "program": "dft", "energy_above_hull_meV_per_atom": 12, "magnetic_order": "none"}, "notes_on_the_results": {"notes": ["The free electrons' plasma energy is 5.82 eV (6.7 along a, 5.4 along b and 5.3 along c). The plasmon is given for light polarised along a, where the crystal conducts best. That polarisation's ε₁ first rises through zero at 1.46 eV, but with an ε₂ of 13 that is too damped to count as a plasmon. The lowest zero that is sharp, or has little loss, is the plasmon at 11.55 eV.", "Up to 8 eV, the mean ε₂ of the transitions between bands has a local peak of 26 at 1.9 eV. For light polarised along a, the ε₂ of the transitions between bands is already over 1 at 0.3 eV, the lowest energy that is looked at, so no onset is given. A clear window, in which it stays under 1 just above the plasmon, is looked for only where the plasmon lies under 5 eV.", "At 633 nm, depending on the polarisation, it reflects 66% along a, 59% along b and 58% along c, a contrast of 8 points.", "Between 0.5 and 5 eV, a small sphere of it in water absorbs with its most prominent peak at 1.40 eV, where its cross-section for each volume is 9.1 μm² per μm³ and ε is −3.9 + 11i for the polarisation that absorbs most. By 5 eV that cross-section has risen further, to 108. The sphere's plasmon needs ε₁ near −3.5 and a small ε₂.", "From 1.46 eV to 1.85 eV, ε₁ is negative for one polarisation and positive for another. But to count as hyperbolic it has to be larger in size than ε₂ in both, and no such range is 0.05 eV wide. Within that stretch it comes nearest at 1.55 eV, where ε is 5.0 + 18i along a, −5.6 + 21i along b and −4.4 + 21i along c."]}, "run_times": {"this_property": ["r²SCAN single point with independent-particle optics (12 atoms, 288 k-points, 144-point k-mesh for the optics, 145 bands, k·p interpolation between the k-points): 2.2 min on 4 vCPUs (AMD EPYC)."]}}